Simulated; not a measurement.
{"formula": "Cs2SnP2Se6", "space_group": "P2_1/c", "property": "the gap and the moments in a hybrid functional", "method": {"name": "a hybrid functional, starting from the crystal as relaxed in r²SCAN+rVV10", "program": "dft", "settings": {"hybrid": "B3LYP"}, "run_in": "B3LYP", "as_run": ["The DFT code calculated the crystal as relaxed in r²SCAN+rVV10, with no atom moved, in B3LYP, which has 20% exact exchange at every range, with parameters fitted to molecules."], "in_general": "Bands and any moments are made self-consistent in the hybrid from the ground state's magnetic order, with atoms held and without spin–orbit coupling. The less a crystal screens, the more exact exchange it needs. In our tests against 125 nonmagnetic solids' measured gaps, HSE06 was mostly nearer where PBE0 gave under 5 eV, which averaged 0.5 too wide. PBE0 was nearer above. Beyond 6.5 eV both fell short. The DFT code gives the levels and the moments, and our own scripts find the band edges among them."}, "notes": ["The DFT code calculated the crystal as relaxed in r²SCAN+rVV10, with no atom moved, in B3LYP, which has 20% exact exchange at every range, with parameters fitted to molecules."], "values": {"band_gap_by_B3LYP_in_eV": 3.1}, "structure": {"cell": {"a": 10.08, "b": 12.77, "c": 11.274, "beta": 94.26}, "sites": [["Cs", "4e", 0.1093, 0.1628, 0.1012], ["Cs", "4e", 0.3426, 0.6549, 0.8418], ["Sn", "4e", 0.2871, 0.0254, 0.7242], ["P", "4e", 0.0165, 0.0408, 0.4125], ["P", "4e", 0.4684, 0.5797, 0.4648], ["Se", "4e", -0.0038, 0.582, 0.7743], ["Se", "4e", 0.1532, 0.65, 0.1138], ["Se", "4e", 0.2073, 0.1163, 0.4279], ["Se", "4e", 0.2484, 0.564, 0.4421], ["Se", "4e", 0.4621, 0.1976, 0.91], ["Se", "4e", 0.4559, 0.0946, 0.2106]], "relaxed_in": "r²SCAN+rVV10", "starting_structure": "a measured one from the Crystallography Open Database"}, "notes_on_the_results": {"notes": ["Band gap (B3LYP): 3.10 eV, direct, at Γ. The valence bands are as high at a point near k = (0.08, 0, 0.15), to within 0.01 eV. r²SCAN+rVV10's own gap is 2.21 eV, and direct. Here k is in the reciprocal axes of the conventional cell."]}, "run_times": {"this_calculation": ["B3LYP single point with band energies (44 atoms, 4 k-points, bands at 7 k-points): 2.9 min on 32 vCPUs (AMD EPYC)."]}}